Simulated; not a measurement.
{"formula": "Ru5IrGa6", "space_group": "Immm", "property": "Mössbauer parameters", "of": {"nucleus": "193Ir"}, "method": {"name": "r²SCAN", "program": "dft", "known_error": "These runs use's own PAW data, which differ from the ground state's."}, "notes": ["Spin–orbit coupling is left out, which can move the gradients at and beside Ir. In our tests it moved some heavy elements' by next to nothing, and Bi's in Bi₂Se₃ by over half.", "Where the asymmetry is near 1, the signs and Vzz's axis say little."], "values": {"sites": {"Ir": {"isomer_shift_mm_per_s": -0.93, "quadrupole_splitting_mm_per_s": -0.29, "Vzz_1e21_V_per_m2": -1.68, "asymmetry": 0.84, "Vzz_axis": "along a"}}}, "structure": {"cell": {"a": 4.245, "b": 6, "c": 12.735}, "sites": [["Ru", "2a", 0, 0, 0], ["Ru", "4i", 0, 0, 0.3353], ["Ru", "4j", 0.5, 0, 0.1674], ["Ir", "2d", 0.5, 0, 0.5], ["Ga", "4h", 0, 0.2539, 0.5], ["Ga", "8l", 0, 0.248, 0.1678]], "relaxed_in": "r²SCAN", "starting_structure": "a calculated one from the Alexandria database"}, "ground_state": {"method": "r²SCAN", "program": "dft", "energy_above_hull_meV_per_atom": 5, "magnetic_order": "none"}, "notes_on_the_results": {"notes": ["The parameters are for atoms at rest. Velocities are for the γ ray of 73 keV. The splitting has the sign of eQVzz, for the ground level's tabulated quadrupole moment Q of +751 mb (Stone, IAEA, INDC(NDS)-0833, 2021).", "At Ir, a coarser mesh of k-points changes the quadrupole splitting by 0.05 mm/s.", "By Löwdin's projections in the DFT code, Ir's d orbitals hold 8.12 electrons, and dxy + dx²−y² − (dxz + dyz)/2 − dz² is 0.00, with z along the axis of Vzz. These counts move charge from anions to cations, so they compare only between sites with like neighbours, and to about 0.03 electron. A positive imbalance makes Vzz more positive, but uneven p orbitals, which aren't counted, often outweigh it.", "The isomer shift is against Ir metal, from the density at the nucleus by a straight line that is fitted to the measured shifts of 7 sites. So few sites make the known error itself unsure, and five of them are complex ions, which we calculated in salts of our own choice."]}, "run_times": {"this_property": ["r²SCAN single point with electric field gradients (12 atoms, 1,125 k-points): 2.1 min on 4 vCPUs (Intel Xeon).", "r²SCAN single point with electric field gradients on a coarser k-mesh as a check (12 atoms, 540 k-points): 37 s on 4 vCPUs (Intel Xeon).", "r²SCAN single point (12 atoms, 540 k-points): 43 s on 4 vCPUs (AMD EPYC).", "Together these used 14 vCPU-minutes."]}}